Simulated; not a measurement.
{"material": "amorphous SiO₂/largely crystalline HfO₂ with an oxide layer of 75% Sr and 25% Lu", "family": "dipole layers between amorphous silica and largely crystalline hafnia", "design": {"dopant": "Sr", "codopant": "Lu", "share": 25}, "added_cations_1e14_per_cm2": {"Lu": 1.81, "Sr": 5.44}, "method": "Learned potentials made this structure. NEP89 quenched the two films, and PET-MAD relaxed them, and then, with every mass set to 25 u, melted the middle of the stack at 5000 K, held it at 3200 K for 4.5 ps, cooled it to 1400 K in 9 ps and then to 100 K, and relaxed it. r²SCAN at 500 eV (PAW, Γ point, dipole correction) then relaxed it for up to 12 steps, towards 0.12 eV/Å. Atoms tagged 0 stayed where the potentials put them, and those tagged 2 moved as one body. The undoped stacks' and crystalline oxides' values were calculated beforehand in the DFT code, with the same PAW files. A threshold shift is the vacuum step of a blank, which is the same stack with a layer of HfO₂, less this stack's.", "check_against_measurements": "This method missed its check: for six elements, differences between mean shifts were 0.32 V off, where 0.25 was allowed and predicting no change gives 0.44. That supports a large change's direction, and not its size. The other quantities are unchecked. No measured shift was compared for Lu. Measured with Sr alone, in other stacks: the most negative of five caps of unknown dose (Kirsch et al., Applied Physics Letters, 2008), whose shifts were 0.25 to 0.6 V in size (Sivasubramani et al., VLSI Symposium 2007).", "limits": "There is no silicon channel, gate metal or fixed charge, and the layer was put at the interface by hand. The potentials have no explicit long-range electrostatics. PET-MAD's energies favour large dipoles more than r²SCAN's do, so it probably exaggerates differences between layers. The slab's free faces can set its gap. The melt's height is fixed by an assumed volume for each oxide, which the added thickness mostly repeats.", "note": "This is one small glass. Its step scatters from glass to glass by 0.6 to 1.2 V, depending on the layer, so only the mean of many is a prediction. A state's shares are as the DFT code divides it among the atoms, and another division would give other shares.", "zero_of_the_shifts": "The blank only adds HfO₂ to HfO₂, which should shift nothing, yet its vacuum step lies 0.26 ± 0.05 V from that of the stack with no layer, for an unknown cause. So the zero of these shifts is unsure by about that much, and those from the blank were mostly more negative than the measured ones.", "threshold_shift_of_all_cells_V": {"mean": -1.041, "standard_error": 0.085, "cells": 128, "mean_from_the_stack_with_no_layer": -0.776}, "r2SCAN": {"vacuum_step_hafnia_less_silica_eV": -2.255, "slab_gap_eV": 3.245, "highest_filled_state_shares": {"Si": 0.02, "O": 0.9, "Hf": 0.0, "Sr": 0.03, "Lu": 0.05}, "lowest_empty_state_shares": {"Si": 0.0, "O": 0.41, "Hf": 0.59, "Sr": 0.0, "Lu": 0.0}, "threshold_shift_V": 0.863, "largest_force_left_eV_per_angstrom": 0.092, "dopants": {"Lu": {"effective_coordination_number": 4.87, "oxygen_bond_angstrom": 2.194, "share_of_its_oxygens_on_Si": 0.62, "share_of_its_oxygens_on_Hf": 0.25}, "Sr": {"effective_coordination_number": 5.56, "oxygen_bond_angstrom": 2.549, "share_of_its_oxygens_on_Si": 0.48, "share_of_its_oxygens_on_Hf": 0.63}}, "Si_O_Si_bridges": 41, "oxygens_on_one_Si": 14, "O_O_bonds": 0}, "structure_from_the_learned_potentials": {"cell_angstrom": [10.5, 10.5, 29.0], "elements": "Si O O O O O O O O O Si Si O Si O O O O O Si O O Si Si Si O O Si O O O O O Si Si Si Si O O O Si O Si O O Si O Si O O O O O O O Si Si O O Si O Si Si O O Si O O O O O Si Hf Hf O Hf Hf O O O Hf O Hf O O O O O O O O O O O Hf Hf O O O O O O O O O O O Hf O O O Hf O Hf Hf O Hf O O Hf O Hf Hf O O Hf O O Hf O O Hf Hf O Hf O O O Hf O Hf O O Hf O O Sr Sr O Sr O Sr Sr Sr O Lu O Lu O O O", "tags": "01001000000011111010000110011010001111010101011010101011001001100001111011121212221222222221112211222112122112121211121212221112211121211112122111111111111111111", "positions_angstrom": [[1.001, 0.464, 6.169], [0.351, 9.308, 10.192], [0.733, 9.462, 5.542], [10.414, 1.648, 5.827], [10.493, 8.701, 12.901], [9.079, 9.995, 8.506], [3.467, 5.588, 7.381], [7.79, 6.24, 5.181], [2.524, 7.428, 5.556], [0.857, 7.606, 7.494], [3.625, 1.691, 6.632], [9.263, 5.832, 5.763], [0.267, 1.376, 9.92], [5.394, 9.262, 16.049], [1.099, 10.213, 14.893], [10.16, 3.183, 11.631], [7.576, 4.02, 12.155], [1.061, 4.887, 7.73], [2.321, 2.536, 11.374], [0.24, 6.236, 8.123], [2.949, 3.075, 7.119], [9.174, 3.035, 7.86], [0.988, 7.881, 5.891], [9.045, 4.384, 11.398], [3.716, 2.981, 10.604], [4.939, 6.402, 5.232], [7.831, 2.153, 5.803], [0.75, 2.012, 11.322], [0.044, 6.497, 9.669], [4.55, 7.909, 7.313], [4.722, 9.581, 9.926], [6.599, 3.22, 7.86], [0.977, 0.293, 7.774], [2.572, 4.368, 7.993], [6.571, 2.782, 11.552], [0.09, 10.442, 9.112], [5.565, 4.687, 16.139], [7.35, 9.005, 10.379], [10.41, 6.859, 5.171], [8.056, 7.588, 12.828], [3.802, 6.824, 6.348], [7.295, 2.484, 10.092], [9.294, 2.764, 6.237], [8.57, 4.563, 9.808], [5.089, 1.95, 5.965], [5.694, 8.478, 10.618], [3.137, 4.042, 9.495], [7.906, 3.385, 8.838], [2.555, 9.293, 13.302], [3.947, 0.714, 7.866], [3.817, 9.644, 15.686], [9.305, 6.053, 7.388], [0.696, 0.838, 12.495], [6.349, 5.993, 7.343], [5.029, 3.59, 11.442], [2.436, 9.119, 14.948], [7.565, 9.588, 8.836], [6.233, 4.165, 5.406], [6.979, 5.404, 15.484], [6.339, 5.727, 5.736], [6.504, 0.295, 8.611], [4.938, 0.458, 9.097], [1.018, 9.92, 13.188], [2.498, 0.951, 5.721], [7.126, 8.416, 7.818], [6.422, 2.822, 6.273], [9.533, 4.225, 5.511], [9.653, 5.712, 12.081], [5.662, 7.161, 9.647], [5.425, 8.251, 12.137], [4.471, 1.661, 10.059], [5.906, 7.376, 8.048], [1.843, 0.072, 19.417], [9.054, 2.928, 19.705], [0.327, 1.956, 19.33], [8.807, 7.054, 23.4], [5.319, 5.198, 19.518], [1.803, 8.308, 21.816], [3.454, 4.477, 20.238], [1.806, 0.333, 22.011], [3.556, 9.72, 22.3], [5.305, 8.308, 21.818], [7.23, 1.517, 16.981], [0.059, 5.904, 23.824], [3.556, 3.097, 23.771], [8.806, 5.581, 22.014], [0.056, 8.344, 23.773], [5.304, 3.057, 21.815], [7.052, 3.096, 23.77], [7.055, 8.346, 23.776], [3.557, 0.657, 23.824], [4.017, 6.915, 19.758], [7.655, 1.455, 19.609], [1.863, 7.744, 15.52], [3.556, 4.469, 22.3], [0.056, 9.718, 22.302], [1.73, 0.203, 17.517], [8.447, 5.725, 17.74], [0.056, 3.095, 23.769], [7.055, 0.656, 23.829], [1.806, 3.058, 21.815], [6.583, 6.91, 19.67], [10.451, 4.38, 20.168], [3.556, 5.906, 23.827], [1.93, 3.186, 17.281], [8.805, 8.308, 21.818], [5.308, 0.332, 22.01], [8.585, 10.078, 19.379], [5.64, 8.638, 17.565], [5.305, 5.583, 22.011], [5.395, 3.274, 19.019], [7.055, 9.719, 22.304], [1.952, 8.553, 18.91], [1.807, 7.053, 23.398], [5.161, 1.58, 19.851], [8.706, 3.106, 17.766], [7.309, 7.258, 16.887], [8.805, 0.332, 22.015], [6.02, 8.027, 15.219], [5.306, 1.804, 23.398], [7.394, 4.564, 20.172], [8.806, 1.804, 23.4], [5.305, 7.054, 23.4], [7.054, 5.907, 23.824], [3.812, 9.919, 20.173], [5.223, 8.478, 19.603], [8.411, 8.215, 18.467], [0.056, 0.656, 23.825], [1.807, 1.805, 23.398], [1.777, 5.523, 18.479], [10.396, 7.043, 19.915], [1.882, 6.895, 19.886], [7.054, 4.469, 22.3], [10.454, 9.944, 20.128], [0.057, 4.469, 22.299], [6.259, 0.111, 15.723], [6.82, 9.625, 20.241], [5.552, 0.803, 18.106], [8.596, 6.364, 19.677], [1.808, 5.583, 22.008], [8.584, 4.264, 16.099], [3.552, 8.347, 23.77], [8.805, 3.058, 21.816], [1.811, 3.55, 19.253], [8.768, 0.212, 17.481], [10.128, 5.064, 15.252], [3.723, 1.663, 16.793], [7.013, 9.825, 13.302], [5.994, 3.146, 16.417], [0.132, 1.621, 16.535], [6.528, 1.475, 12.424], [6.042, 6.197, 13.185], [0.164, 8.511, 17.234], [2.089, 5.345, 16.107], [8.788, 7.756, 15.752], [9.63, 6.937, 13.954], [8.406, 2.354, 15.468], [9.597, 7.779, 10.984], [4.334, 4.884, 15.164], [3.139, 1.801, 19.463], [5.489, 5.609, 17.508]]}, "structure_after_r2SCAN": {"cell_angstrom": [10.5, 10.5, 29.0], "elements": "Si O O O O O O O O O Si Si O Si O O O O O Si O O Si Si Si O O Si O O O O O Si Si Si Si O O O Si O Si O O Si O Si O O O O O O O Si Si O O Si O Si Si O O Si O O O O O Si Hf Hf O Hf Hf O O O Hf O Hf O O O O O O O O O O O Hf Hf O O O O O O O O O O O Hf O O O Hf O Hf Hf O Hf O O Hf O Hf Hf O O Hf O O Hf O O Hf Hf O Hf O O O Hf O Hf O O Hf O O Sr Sr O Sr O Sr Sr Sr O Lu O Lu O O O", "tags": "01001000000011111010000110011010001111010101011010101011001001100001111011121212221222222221112211222112122112121211121212221112211121211112122111111111111111111", "positions_angstrom": [[1.001, 0.464, 6.169], [0.344, 9.314, 10.198], [0.733, 9.462, 5.542], [10.414, 1.648, 5.827], [10.306, 8.74, 12.81], [9.079, 9.995, 8.506], [3.467, 5.588, 7.381], [7.79, 6.24, 5.181], [2.524, 7.428, 5.556], [0.857, 7.606, 7.494], [3.625, 1.691, 6.632], [9.263, 5.832, 5.763], [0.265, 1.384, 9.876], [5.28, 9.185, 15.829], [1.029, 10.146, 14.733], [10.167, 3.18, 11.588], [7.594, 3.993, 12.141], [1.061, 4.887, 7.73], [2.331, 2.535, 11.349], [0.24, 6.236, 8.123], [2.949, 3.075, 7.119], [9.174, 3.035, 7.86], [0.988, 7.881, 5.891], [9.047, 4.37, 11.367], [3.737, 2.981, 10.586], [4.939, 6.402, 5.232], [7.831, 2.153, 5.803], [0.757, 2.024, 11.265], [0.064, 6.48, 9.667], [4.55, 7.909, 7.313], [4.7, 9.57, 9.886], [6.599, 3.22, 7.86], [0.977, 0.293, 7.774], [2.572, 4.368, 7.993], [6.585, 2.759, 11.534], [0.093, 10.438, 9.104], [5.428, 4.627, 15.903], [7.327, 9.012, 10.373], [10.41, 6.859, 5.171], [7.991, 7.472, 12.666], [3.802, 6.824, 6.348], [7.325, 2.464, 10.084], [9.294, 2.764, 6.237], [8.538, 4.584, 9.794], [5.089, 1.95, 5.965], [5.665, 8.487, 10.602], [3.148, 4.046, 9.492], [7.906, 3.385, 8.838], [2.42, 9.185, 13.096], [3.947, 0.714, 7.866], [3.693, 9.527, 15.486], [9.305, 6.053, 7.388], [0.671, 0.856, 12.43], [6.349, 5.993, 7.343], [5.051, 3.598, 11.421], [2.316, 9.014, 14.742], [7.565, 9.588, 8.836], [6.233, 4.165, 5.406], [6.833, 5.344, 15.255], [6.339, 5.727, 5.736], [6.504, 0.295, 8.611], [4.94, 0.458, 9.086], [0.917, 9.887, 13.026], [2.498, 0.951, 5.721], [7.126, 8.416, 7.818], [6.422, 2.822, 6.273], [9.533, 4.225, 5.511], [9.694, 5.685, 12.024], [5.67, 7.152, 9.651], [5.376, 8.282, 12.117], [4.495, 1.659, 10.058], [5.906, 7.376, 8.048], [1.698, 0.011, 19.179], [8.888, 2.863, 19.46], [0.174, 1.933, 19.072], [8.632, 7.004, 23.15], [5.164, 5.14, 19.266], [1.629, 8.258, 21.566], [3.271, 4.442, 19.987], [1.632, 0.284, 21.76], [3.381, 9.671, 22.05], [5.131, 8.259, 21.568], [7.094, 1.463, 16.78], [-0.115, 5.854, 23.574], [3.381, 3.048, 23.521], [8.632, 5.532, 21.764], [-0.118, 8.294, 23.522], [5.13, 3.008, 21.564], [6.878, 3.046, 23.52], [6.881, 8.297, 23.525], [3.383, 0.608, 23.574], [3.864, 6.856, 19.501], [7.479, 1.4, 19.335], [1.688, 7.651, 15.287], [3.382, 4.419, 22.049], [-0.118, 9.669, 22.052], [1.593, 0.158, 17.293], [8.3, 5.643, 17.518], [-0.118, 3.046, 23.519], [6.881, 0.607, 23.579], [1.632, 3.009, 21.564], [6.442, 6.856, 19.416], [10.24, 4.352, 19.919], [3.382, 5.857, 23.577], [1.812, 3.111, 17.033], [8.631, 8.259, 21.568], [5.134, 0.283, 21.76], [8.425, 9.995, 19.142], [5.524, 8.587, 17.354], [5.13, 5.533, 21.761], [5.211, 3.22, 18.777], [6.881, 9.669, 22.054], [1.796, 8.485, 18.684], [1.633, 7.004, 23.148], [4.993, 1.514, 19.6], [8.546, 3.038, 17.534], [7.155, 7.186, 16.697], [8.631, 0.282, 21.765], [5.912, 7.941, 15.028], [5.132, 1.754, 23.148], [7.217, 4.494, 19.936], [8.631, 1.755, 23.149], [5.131, 7.004, 23.15], [6.88, 5.858, 23.574], [3.656, 9.871, 19.93], [5.067, 8.415, 19.364], [8.289, 8.141, 18.275], [-0.118, 0.607, 23.575], [1.633, 1.756, 23.148], [1.581, 5.465, 18.214], [10.25, 6.988, 19.746], [1.728, 6.811, 19.64], [6.88, 4.42, 22.049], [10.293, 9.91, 19.885], [-0.117, 4.42, 22.049], [6.136, 0.036, 15.514], [6.642, 9.593, 19.998], [5.37, 0.754, 17.855], [8.47, 6.279, 19.45], [1.634, 5.534, 21.758], [8.42, 4.189, 15.862], [3.378, 8.298, 23.52], [8.631, 3.008, 21.566], [1.654, 3.485, 18.986], [8.638, 0.147, 17.266], [9.986, 4.985, 15.078], [3.593, 1.594, 16.482], [7.068, 9.773, 13.211], [5.86, 3.091, 16.198], [-0.006, 1.577, 16.303], [6.509, 1.446, 12.385], [5.947, 6.12, 12.96], [0.035, 8.485, 17.011], [1.95, 5.254, 15.833], [8.644, 7.724, 15.589], [9.557, 6.894, 13.85], [8.267, 2.268, 15.252], [9.514, 7.756, 10.9], [4.194, 4.805, 14.932], [2.968, 1.751, 19.237], [5.344, 5.558, 17.266]]}, "run_times": ["melt and quench of 2 cells with the learned potential PET-MAD, 64 runs (161 atoms): 2,335 to 5,266 s each on 4 vCPUs (AMD EPYC, Intel Xeon).", "r²SCAN relaxation, 128 runs (161 atoms): 110 to 1,275 s each on 16 vCPUs (AMD EPYC, Intel Xeon).", "HSE06 single point, 4 runs (161 atoms): 382 to 676 s each on 16 vCPUs (AMD EPYC)."]}